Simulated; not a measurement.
{"formula": "Ag3RhF6", "space_group": "C2/m", "property": "large polarons", "method": {"name": "r²SCAN, by Fröhlich's model and Feynman's solution of it, from the band masses, the Born charges and the vibrations at Γ", "program": "dft", "known_error": "In our tests on six simple semiconductors and halides, the electrons' coupling lay within 20% of the value that follows from measurements in five (listed by Devreese, arXiv:cond-mat/0004497) and was half of it in CuCl (whose measured phonon we took from memory), and holes, edges of d or f bands and compounds of Pb, Bi or Po weren't tested."}, "notes": ["Masses are in electron masses, at the polar phonons' energy from each band edge, and α is the Fröhlich coupling. The model leaves out short-range forces, which can trap a carrier whatever its α.", "Here k is in the reciprocal vectors of the cell that is given.", "The remaining notes are on the crystal's structure and ground state.", "r²SCAN puts Cu's and Ag's filled d levels too high, so such a compound's gap is typically 1 to 2 eV too narrow, and can close."], "caution": "Some of these results are doubtful; see the notes after them.", "structure": {"cell": {"a": 9.746, "b": 5.559, "c": 6.318, "beta": 126.3}, "sites": [["Ag", "2a", 0, 0, 0], ["Ag", "4i", 0.3005, 0, 0.8139], ["Rh", "2d", 0, 0.5, 0.5], ["F", "4i", 0.2717, 0, 0.4261], ["F", "8j", 0.0796, 0.2585, 0.7804]], "relaxed_in": "r²SCAN", "starting_structure": "a calculated one from the Alexandria database"}, "values": {"electron_frohlich_coupling": 2.8, "electron_polaron_binding_meV": 76, "electron_polaron_mass_m_e": 1.1, "hole_frohlich_coupling": 7.47, "hole_polaron_binding_meV": null, "hole_polaron_mass_m_e": null, "mean_longitudinal_polar_phonon_meV": 26}, "ground_state": {"method": "r²SCAN", "program": "dft", "energy_above_hull_meV_per_atom": 0, "magnetic_order": "none"}, "notes_on_the_results": {"notes": ["ε∞ is 3.77 and ε₀ is 8.80, and 1/ε∞ − 1/ε₀, as a mean over directions, is 0.150. The longitudinal polar modes that screen most lie between 13 and 67 meV. One mean stands for them only roughly.", "Electrons, at Γ: the conductivity mass is 0.59, and α uses ⟨√m⟩² = 0.60. Summed over the polar modes, α is 2.80, and with a mean phonon of 26 meV the length √(ħ/2mω) is 15.6 Å. The polaron is bound by 76.4 meV, and its mass is 1.1.", "Holes, at Γ: the conductivity mass is 3.7, and α uses ⟨√m⟩² = 4.5. Summed over the polar modes, α is 7.47, and with a mean phonon of 27 meV the length √(ħ/2mω) is 5.6 Å. The polaron is bound by 236 meV, and its mass is 270. With the band's anisotropy, the coupling is taken to add to the polaron's mass as α = 9.23 would in a round band. By direction and band, the masses run from about 2.0 to 12 or more, so one mass stands for them only roughly. The polaron's binding and mass count as no value, since so strongly coupled a carrier may well trap itself and hop, which a large polaron's model doesn't describe. Another valley at the zone-boundary point k = (1, 0, 0), 0.06 eV further from the gap, is left out.", "With so narrow a calculated gap, ε∞ and a light band's mass can be far off, and the polarons' values with them."]}, "run_times": {"this_property": ["r²SCAN DFPT Γ-point phonons, permittivity and Born charges with their ground state (10 atoms, 180 k-points, further k-points of its own for the field's response): 62 s on 16 vCPUs (AMD EPYC).", "r²SCAN single point with band energies, 4 runs (10 atoms, 4×4×4 k-mesh): from 6 s (bands at 5 k-points) to 15 s (bands at 105 k-points) on 4 vCPUs (AMD EPYC), summing to 35 s.", "Together these used 19 vCPU-minutes."]}}